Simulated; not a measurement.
{"formula": "Rb2PrErTe4", "space_group": "P2/m", "property": "effective masses", "method": {"name": "r²SCAN+rVV10 without spin–orbit coupling or phonons, as the bare bands' conductivity masses, averaged over each edge's carriers at 300 K", "program": "Our DFT code and BoltzTraP2 26.3.1", "known_error": "We have no test with 4f electrons in the core, and in our tests against HSE06 with spin–orbit coupling, r²SCAN's mean masses were 8% off for the electrons of 12 semiconductors and 13% off for the holes of nine, which were mostly too light."}, "notes": ["A carrier's mass is the harmonic mean over directions.", "The distance to the next band is the least at one k-point, among the states within 0.1 eV of the edge.", "Spin–orbit coupling on its heavy atoms can change the masses markedly.", "Real 4f levels, which are left out, can lie within the gap, and then take the place of a band edge.", "Coordinates of k are in the reciprocal axes of the conventional cell.", "The remaining notes are on the crystal's structure and ground state.", "Pr and Er are calculated as trivalent, with their 4f electrons held in the core, so those moments and levels are left out. Their PAW files are pslibrary's, regenerated with an added f projector that was set by agreement with VASP.", "The gap in r²SCAN+rVV10 is typically 20 to 30% too narrow, by our tests.", "With spin–orbit coupling a gap in r²SCAN+rVV10 is usually too narrow, so it needn't be nearer the real one than the gap without.", "The ground state's values with spin–orbit coupling are our DFT code's without it, plus the changes that VASP finds in r²SCAN, since our DFT code can't add it with our PAW files that hold 4f electrons in the core."], "caution": "The crystal's structure or ground state is in some doubt; see the notes after the results.", "structure": {"cell": {"a": 7.877, "b": 4.541, "c": 8.842, "beta": 107.23}, "sites": [["Rb", "1a", 0, 0, 0], ["Rb", "1e", 0.5, 0.5, 0], ["Pr", "1f", 0, 0.5, 0.5], ["Er", "1g", 0.5, 0, 0.5], ["Te", "2m", 0.2463, 0, 0.7071], ["Te", "2n", 0.2762, 0.5, 0.2981]], "relaxed_in": "r²SCAN+rVV10", "starting_structure": "a calculated one from the Alexandria database"}, "values": {"electron_mass_mₑ": 0.52, "electron_masses_by_direction_mₑ": {"along b": 0.4, "at 7° from a": 0.5, "at 7° from the normal to the ab plane": 0.81}, "electron_density_of_states_mass_mₑ": 0.99, "effective_density_of_conduction_states_at_300_K_per_cm3": 2.5e+19, "conduction_bottom_at": "zone-boundary point k = (0.5, 0.5, −0.5)", "distance_to_the_next_conduction_band_eV": 0.04, "hole_mass_mₑ": 0.54, "hole_masses_by_direction_mₑ": {"along b": 0.39, "along a": 0.39, "normal to the ab plane": 2.4}, "hole_density_of_states_mass_mₑ": 1.1, "effective_density_of_valence_states_at_300_K_per_cm3": 2.7e+19, "valence_top_at": "Γ", "distance_to_the_next_valence_band_eV": 0.0}, "ground_state": {"method": "r²SCAN+rVV10", "program": "our DFT code", "energy_above_hull_meV_per_atom": 7, "magnetic_order_without_4f_moments": "none"}, "notes_on_the_results": {"notes": ["The conduction band comes within 0.02 eV of its bottom at Γ too.", "Two bands meet at the valence top, to within 5 meV.", "The remaining notes are on the crystal's structure and ground state.", "The ground state's band edges weren't searched for again with spin–orbit coupling, so its gap with that may be too wide."]}, "run_times": {"this_property": ["Our DFT code, r²SCAN+rVV10 single point with band energies (8 atoms, 32 k-points, bands at 52 k-points): 32 s on 4 vCPUs (Intel Xeon).", "Our DFT code, r²SCAN+rVV10 single point with band energies, 5 runs (8 atoms, 32 k-points): from 12 s (bands at 256 k-points) to 20 s (bands at 320 k-points) on 16 vCPUs (Intel Xeon), summing to 78 s.", "BoltzTraP2, band interpolation and Boltzmann transport (8 atoms, 5 bands, 812 irreducible k-points): 26 s on 4 vCPUs (AMD EPYC).", "Together these used 25 vCPU-minutes."]}}